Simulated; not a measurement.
{"formula": "TiNi", "space_group": "Pm-3m", "property": "a calculation that gave no result", "of": "the elastic constants, and the bulk, shear and Young's moduli, in a hybrid", "method": {"name": "small strains in a hybrid, starting from the crystal as relaxed in HSEsol", "program": "dft", "in_general": "The crystal is strained slightly along each independent direction, in the hybrid that relaxed it and its own magnetic order. Each cell's atoms are relaxed on a coarse k-mesh, and r²SCAN's change of stress on a fine one corrects for that, except in a magnetic or correlated insulator, or where a strain nearly closes r²SCAN's gap. The moduli are Hill's means at 0 K. The DFT code relaxes the crystal and each strained cell's atoms, and gives the stresses. Our own scripts combine them and fit the constants."}, "notes": ["Its times may leave out other runs that it had begun."], "structure": {"cell": {"a": 2.99}, "sites": [["Ti", "1a", 0, 0, 0], ["Ni", "1b", 0.5, 0.5, 0.5]], "relaxed_in": "HSEsol", "starting_structure": "a calculated one from the Materials Project"}, "notes_on_the_results": {"notes": ["The electrons did not reach self-consistency."]}, "run_times": {"this_calculation": ["r²SCAN relaxation in a fixed cell for the elastic constants, 6 runs (2 atoms, 27×27×27 k-mesh, spin-polarised, 1 step): 15 to 85 s each on 16 vCPUs, summing to 5.0 min.", "HSEsol relaxation in a fixed cell for the elastic constants, 2 runs (2 atoms, 1,458 k-points, spin-polarised, 1 step): 41 s to 2.0 min each on 16 vCPUs (AMD EPYC).", "HSEsol relaxation in a fixed cell for the elastic constants, with its SCF unconverged, 2 runs (2 atoms, 1,458 k-points, spin-polarised): 29 to 35 s each on 16 vCPUs.", "Together these used 2.3 vCPU-hours."]}}